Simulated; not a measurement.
{"formula": "Hf4BN3", "space_group": "Pm-3m", "property": "band gap", "method": {"name": "HSE06, without phonons or spin–orbit coupling", "program": "dft", "known_error": "In our tests HSE06 closed several narrow gaps, of up to 0.3 eV, and an optical one of 0.75 eV. A zero can also be false where the real crystal has a lower symmetry."}, "notes": ["The calculation keeps the crystal's symmetry, so it could miss a gap that needs orbitals or charges to order, or atoms to pair."], "structure": {"cell": {"a": 4.592}, "sites": [["Hf", "1a", 0, 0, 0], ["Hf", "3c", 0, 0.5, 0.5], ["B", "1b", 0.5, 0.5, 0.5], ["N", "3d", 0.5, 0, 0]], "relaxed_in": "r²SCAN", "starting_structure": "a calculated one, made by putting other elements into a structure from the Materials Project or the Crystallography Open Database and relaxing it with the learned potential PET-OMat"}, "values": {"band_gap_eV": 0.0}, "ground_state": {"method": "r²SCAN", "program": "dft", "energy_above_hull_meV_per_atom": 0, "band_gap_eV": 0.0, "band_gap_with_spin_orbit_eV": 0.0, "magnetic_order": "none"}, "run_times": {"this_property": ["HSE06 single point with band energies (8 atoms, 256 k-points, bands at 3 k-points): 81 s on 16 vCPUs (AMD EPYC)."]}}